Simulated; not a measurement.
{"formula": "Mg4Te3Se", "space_group": "P-4m2", "property": "Seebeck coefficient against doping and temperature", "of": {"carriers": "holes"}, "method": {"name": "Boltzmann equation at a constant relaxation time, on r²SCAN's bands with spin–orbit coupling and without rVV10", "program": "The DFT code and BoltzTraP2 26.3.1", "known_error": "In our only tests with gaps over 1 eV in r²SCAN, on three oxides and TiCoSb, whose gaps reach 2.2 eV, it fell short of all 14 measured coefficients, typically by a third. Our checks add no k-points between the lines that a note describes, so a value can occasionally be off by several times what they show, above all where many bands cross near an edge, as in a supercell."}, "notes": ["Each mass is that of one parabolic band with as many holes and the same conductivity or Seebeck coefficient.", "The values without an axis are for grains of all orientations side by side.", "While one sign of carrier conducts, the coefficient depends on how the relaxation time changes with energy, and not on its length. The second set of values has scattering in proportion to the density of states, which in doped crystals missed measurements by more, nearly always falling short, and sometimes had the wrong sign.", "Doping only moves the Fermi level in the static crystal's bands, which is crude at 10²¹ per cm³. Phonon drag and polarons are left out, and whether the crystal can be so doped or so heated isn't calculated.", "The remaining notes are on the crystal's structure and ground state.", "The gap in r²SCAN+rVV10 is typically 20 to 30% too narrow, by our tests.", "With spin–orbit coupling a gap in r²SCAN+rVV10 is usually too narrow, so it needn't be nearer the real one than the gap without."], "caution": "Some of these results are doubtful; see the notes after them.", "structure": {"cell": {"a": 4.476, "c": 12.533}, "sites": [["Mg", "2g", 0, 0.5, 0.1314], ["Mg", "2g", 0, 0.5, 0.6074], ["Te", "1a", 0, 0, 0], ["Te", "2f", 0.5, 0.5, 0.2623], ["Se", "1d", 0, 0, 0.5]], "relaxed_in": "r²SCAN+rVV10", "starting_structure": "a calculated one from the Materials Project"}, "values": {"net_doping_per_cm3": [1e+18, 1e+19, 1e+20, 1e+21], "seebeck_coefficient_microvolt_per_K": {"300 K": [502, 311, 161, 64], "600 K": [648, 451, 265, 116], "900 K": [720, 522, 328, 156]}, "seebeck_coefficient_with_scattering_by_density_of_states_microvolt_per_K": {"300 K": [392, 202, 65, 44], "600 K": [534, 338, 165, 66], "900 K": [618, 420, 233, 91]}, "seebeck_coefficient_by_axis_microvolt_per_K": {"a": {"300 K": [502, 313, 168, 64], "600 K": [654, 458, 272, 115], "900 K": [724, 526, 332, 156]}, "c": {"300 K": [498, 304, 132, 59], "600 K": [609, 412, 225, 120], "900 K": [692, 494, 303, 156]}}, "conductivity_over_relaxation_time_1e18_per_ohm_m_s": {"300 K": [0.027, 0.26, 2.1, 17], "600 K": [0.02, 0.2, 1.9, 17], "900 K": [0.018, 0.18, 1.8, 16]}, "conductivity_over_relaxation_time_by_axis_1e18_per_ohm_m_s": {"a": {"300 K": [0.033, 0.31, 2.6, 24], "600 K": [0.026, 0.26, 2.5, 23], "900 K": [0.024, 0.24, 2.3, 22]}, "c": {"300 K": [0.014, 0.14, 1.1, 4.3], "600 K": [0.0088, 0.087, 0.78, 5.0], "900 K": [0.0067, 0.067, 0.64, 5.1]}}, "fermi_level_below_the_valence_band_top_eV": {"300 K": [-0.08, -0.02, 0.06, 0.21], "600 K": [-0.24, -0.12, 0.01, 0.2], "900 K": [-0.43, -0.25, -0.06, 0.17]}, "conductivity_mass_in_electron_masses": {"300 K": [1.1, 1.1, 1.3, 1.6], "600 K": [1.4, 1.4, 1.5, 1.6], "900 K": [1.6, 1.6, 1.6, 1.7]}, "seebeck_mass_in_electron_masses": {"300 K": [1.1, 1.1, 1.5, 2.2], "600 K": [1.7, 1.7, 1.8, 2.2], "900 K": [1.9, 1.9, 2.0, 2.2]}, "highest_power_factor_over_relaxation_time_1e10_W_per_m_K2_s": {"300 K": 7.2, "600 K": 23, "900 K": 40}, "doping_at_that_power_factor_per_cm3": {"300 K": 7e+20, "600 K": 1e+21, "900 K": 1e+21}, "seebeck_coefficient_at_that_power_factor_microvolt_per_K": {"300 K": 80, "600 K": 116, "900 K": 156}, "with_a_coefficient_of_at_least_100_microvolt_per_K": {"highest_power_factor_over_relaxation_time_1e10_W_per_m_K2_s": {"300 K": 7.0}, "doping_at_that_power_factor_per_cm3": {"300 K": 4e+20}, "seebeck_coefficient_at_that_power_factor_microvolt_per_K": {"300 K": 100}}, "gap_of_these_bands_eV": 2.58}, "ground_state": {"method": "r²SCAN+rVV10", "program": "dft", "energy_above_hull_meV_per_atom": 19, "magnetic_order": "none"}, "notes_on_the_results": {"notes": ["The bands have a gap of 2.58 eV, against a gap of 2.83 eV without spin–orbit coupling.", "The sums count the calculated bands' states within 1.2 eV of the band edges, with BoltzTraP2's limit on the Fermi function's argument (fd._FD_XMAX) set to 60. For the second set, our script finds the mean squared velocity at each energy in bins of 0.005 meV, on up to eight randomly shifted k-meshes.", "BoltzTraP2 interpolated the bands from 363 k-points that symmetry leaves distinct, and misses further points near the edges by about 1 meV. The crystal's lattice planes lie up to 12.5 Å apart, so each k-point near a band edge was put on a line of 16 across the zone, at right angles to those planes. As a check, the sums were repeated with lines of half as many, and with a Fourier series that is smoother from one line to the next, each time with other random shifts. That changes the given tables of Seebeck coefficients and conductivities by 1% or less, with a coefficient's size taken as at least 86 μV/K and at most 500.", "The highest power factor is sought among the dopings of 10¹⁷ to 10²¹ per cm³ that give the coefficient the carriers' own sign, and leave the Fermi level within 0.5 eV of the gap. At 600 and 900 K it is still rising at one of those limits. At 300 K its coefficient is under 100 μV/K in size, so the carriers' own conduction of heat would leave a poor thermoelectric."]}, "run_times": {"this_property": ["r²SCAN single point, 2 runs (8 atoms): 9 s (144 k-points) and 26 s (36 k-points) on 4 vCPUs (AMD EPYC).", "r²SCAN single point with band energies, 2 runs (8 atoms, 36 k-points): 6 s (bands at 3 k-points) and 9 s (bands at 42 k-points) on 4 vCPUs (AMD EPYC).", "r²SCAN+SOC single point with band energies, 3 runs (8 atoms, 36 k-points): from 19 s (bands at 26 k-points) to 26 s (bands at 29 k-points) on 16 vCPUs (AMD EPYC), summing to 69 s.", "r²SCAN+SOC single point with band energies, 2 runs (8 atoms, 36 k-points): 5.2 min (bands at 139 k-points) and 7.9 min (bands at 138 k-points) on 4 vCPUs (Intel Xeon).", "BoltzTraP2, band interpolation and Boltzmann transport, 3 runs (8 atoms, 18 bands): from 21 s (197 irreducible k-points) to 40 s (363 irreducible k-points) on 4 vCPUs (AMD EPYC), summing to 97 s.", "Together these used 81 vCPU-minutes."]}}